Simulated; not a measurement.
{"formula": "Au5ZnAl2", "space_group": "C2/c", "property": "Bader charges", "method": {"name": "r²SCAN, with Bader's analysis of the density", "program": "our DFT code", "known_error": "In our tests on over 100 crystals, our DFT code's and VASP's mean charges of an element differed by 0.01 e in the median, and by about 0.3 e at most, in perchlorates, where our DFT code's match a calculation with all the electrons."}, "notes": ["Sites are numbered by element in the order of the structure's list, and are given only where an element's atoms differ by 0.05 e or more.", "A Bader charge is not an oxidation state: in a salt it's usually smaller, and in an alloy it also counts how the atoms share the space.", "Our own script averages the atoms' charges, and gives any maximum of the density on a bond between two like atoms of a non-metal or metalloid to those atoms.", "Electrons between the atoms, as in an electride, count as an atom's unless the density has a maximum there.", "The values leave out spin–orbit coupling."], "structure": {"cell": {"a": 12.598, "b": 5.18, "c": 8.817, "beta": 101}, "sites": [["Au", "4e", 0, 0.5675, 0.25], ["Au", "8f", 0.0718, 0.0592, 0.1321], ["Au", "8f", 0.2093, 0.4254, 0.6933], ["Zn", "4c", 0.25, 0.25, 0], ["Al", "8f", 0.1299, 0.2501, 0.4241]], "relaxed_in": "r²SCAN", "starting_structure": "a calculated one from the Alexandria database"}, "values": {"mean_charges_e": {"Au": -0.86, "Zn": 0.48, "Al": 1.92}, "charges_of_unlike_sites_e": {"Au1": -0.69, "Au2": -0.74, "Au3": -1.07}, "mean_basin_volumes_Å3": {"Au": 22.7, "Zn": 13.4, "Al": 7.1}}, "ground_state": {"method": "r²SCAN", "program": "our DFT code", "energy_above_hull_meV_per_atom": 91, "magnetic_order": "none"}, "run_times": {"this_property": ["Our DFT code, r²SCAN single point with Bader charges (16 atoms, 360 k-points): 48 s on 16 vCPUs (Intel Xeon)."]}}